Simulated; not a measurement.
{"formula": "Rh(SO4)F", "space_group": "P-1", "property": "orbital make-up of the electronic states", "method": {"name": "r²SCAN, with Löwdin's projections of the states", "program": "our DFT code", "known_error": "In our tests on 61 crystals, our DFT code and VASP agreed within 0.05 eV on a centre and 1 point on a share nine times in ten, but another choice of orbitals often changes a share by 10 to 60% of itself, and typically moves a centre by 0.1 eV, or by 0.3 for an early metal's d and 0.7 for a metal's p."}, "notes": ["Our DFT code projects the states on free atoms' orbitals, made orthogonal by Löwdin's method, and our own script averages over energy, so counts and shares are approximate.", "A shell's centre is the mean energy of the middle 80% of its filled states, over all its element's atoms, and its marks are the means around their 10% and 90% points. Its count includes its share of the bonds, so a formally empty shell has one too.", "What a shell has below the lowest energy that is counted, as in the 2s bands of N, O and F, is left out, so its count can be short.", "Energies are from the valence-band top, and states are counted down to −12 eV. A shell may have gaps between its marks, so its centre is a mean and needn't be a level. Weight in a distant band can pull a mark far out, and the centre too.", "The shares of the highest filled and the lowest empty state are means over any states that are degenerate with them. Those within 0.3 eV can differ, since a flatter band nearby can outweigh that state.", "The rest of the states lies in shells that aren't named, such as most elements' outer s, or in no orbital, as between the atoms. Most metals' empty p shells aren't projected on, so their neighbours' counts and shares take in part of that weight.", "The remaining notes are on the crystal's structure and ground state.", "In our tests on compounds of Rh, Ir, Pd, Pt or Au with oxygen or a halogen, the gap in r²SCAN was typically 30 to 50% narrower than HSE06's, which may itself be too wide."], "values": {"filled_shells": {"Rh 4d": {"electrons_per_atom": 7.2, "centre_eV": -2.18, "lower_mark_eV": -6.9, "upper_mark_eV": -0.3}, "S 3p": {"electrons_per_atom": 1.2, "centre_eV": -7.75, "lower_mark_eV": -8.8, "upper_mark_eV": -3.9}, "O 2p": {"electrons_per_atom": 4.8, "centre_eV": -4.59, "lower_mark_eV": -8.8, "upper_mark_eV": -1.7}, "F 2p": {"electrons_per_atom": 5.5, "centre_eV": -4.87, "lower_mark_eV": -6.8, "upper_mark_eV": -2.4}}, "shares_within_0.3_eV_of_the_valence_band_top_percent": {"Rh 4d": 63, "O 2p": 24, "F 2p": 11, "the rest": 2}, "shares_within_0.3_eV_of_the_conduction_band_bottom_percent": {"Rh 4d": 67, "F 2p": 13, "O 2p": 11, "S 3p": 1, "the rest": 9}, "shares_of_the_highest_filled_state_percent": {"Rh 4d": 59, "O 2p": 30, "F 2p": 10, "the rest": 1}, "shares_of_the_lowest_empty_state_percent": {"Rh 4d": 69, "F 2p": 15, "O 2p": 7, "S 3p": 1, "the rest": 8}}, "structure": {"cell": {"a": 5.039, "b": 5.185, "c": 7.211, "alpha": 68.28, "beta": 69.28, "gamma": 84.33}, "sites": [["Rh", "1a", 0, 0, 0], ["Rh", "1f", 0.5, 0, 0.5], ["S", "2i", 0.0646, 0.3628, 0.2646], ["O", "2i", 0.164, 0.6575, 0.1651], ["O", "2i", 0.1729, 0.2364, 0.4436], ["O", "2i", 0.1791, 0.2238, 0.1077], ["O", "2i", 0.2506, 0.6486, 0.65], ["F", "2i", 0.3774, 0.0716, 0.7692]], "relaxed_in": "r²SCAN", "starting_structure": "a calculated one from the Open Quantum Materials Database"}, "ground_state": {"method": "r²SCAN", "program": "our DFT code", "energy_above_hull_meV_per_atom": 0, "magnetic_order": "none"}, "run_times": {"this_property": ["Our DFT code, r²SCAN single point with density of states (14 atoms, 144 k-points, 1,296-point k-mesh for the density of states): 27 s on 16 vCPUs (AMD EPYC)."]}}